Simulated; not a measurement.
{"material": "Tm on ZnO(10-10)", "family": "contacts to zinc oxide and gallium oxide", "design": {"semiconductor": "ZnO", "face": "(10-10)", "contact": "Tm"}, "name": "Tm on ZnO(10-10)", "semiconductor": "ZnO", "semiconductor_face": "(10-10)", "contact": "Tm", "contact_structure": "hcp", "contact_space_group": "P6_3/mmc", "spin": "none, so any magnetic order is left out", "terminating_element": null, "segregated_element": null, "method": "Periodic cells of alternating semiconductor and contact, each with two interfaces and its own orientation of the contact, which takes the strain. The learned potential PET-MAD chose each cell's endings and arrangement. Our DFT code then relaxed all but the semiconductor's middle in r²SCAN (PAW, 480 eV). A barrier joins r²SCAN's Fermi level to the bulk's HSE06 band edges through the electrostatic potential in that middle, with spin–orbit coupling in the valence edge. It and the interface energy are means of the cell's two interfaces. The interface energy is against the bulk semiconductor and the strained contact, whose strain energy is the learned potential's, at the chemical potentials given, which are in the middle of any range that is left free, and against the pure element for any added atoms. That with no reservoir has each cell at the potentials that favour it least, of those that the two crystals allow. A relaxation has settled once its forces are under 0.12 eV/Å and the next step promises under 0.03 eV, or once they are under 0.35 eV/Å and two steps have gained under 0.03 eV.", "check_against_measurements": {"summary": "This method failed its comparison with measurements on such contacts. Against published electron barriers of 28 contacts on ZnO and β-Ga₂O₃, it was 0.57 eV off (root mean square), and 0.28 eV too low on average. The difference between two contacts was 0.75 eV off, which is worse than the 0.25 eV of predicting none, as it makes barriers vary with the metal far more than measured ones do. Compounds and interface energies are unchecked. That comparison came before the search was made to favour stoichiometric faces, and a rerun of most of its cases was still worse than predicting none. The calculated gaps of ZnO and β-Ga₂O₃ are only 2.50 and 4.19 eV, against a measured 3.35 (as quoted in Allen's thesis, University of Canterbury, 2008) and 4.88 (as quoted by Mock et al., Physical Review B 96, 245205, 2017), so hole barriers are probably too low. So these values are this method's, and aren't known to be a real contact's.", "properties": {}}, "known_limit": "Where our DFT code holds a lanthanide's 4f shell in the core, it uses pslibrary's PAW files with an added f projector. That projector was set by agreement with VASP, so a repeat in VASP isn't wholly independent.", "notes": ["the 4f electrons of Tm are held in the core, as for a trivalent atom", "every interface is clean and at 0 K; the search lets the outer 3 to 4 Å of each crystal mix, which for a reactive metal can take up most or all of the contact, as that may be only 11 Å thick", "the search is short and can miss the lowest arrangement, and the barriers have no image lowering or band bending", "the k-mesh is shifted to leave out the zone's centre, so states at a band's very edge aren't sampled; a negative barrier means that the Fermi level lies in the band, and its size is rough", "VASP supplied the band edges' small steps from the k-mesh to the true extrema, and the spin–orbit shift", "the learned potential was given Y in place of Tm", "in choosing the cells, any more or less O than a stoichiometric face has was priced at whichever end of the semiconductor's range of chemical potentials favours it least"], "caution": "Some of these results are doubtful; see the notes after them.", "electron_barrier_eV": 0.0, "hole_barrier_eV": 2.5, "hse06_band_gap_eV": 2.5, "interface_energy_J_per_m2": -8.47, "interface_energy_with_no_reservoir_J_per_m2": -6.53, "values_are": "means over the cells", "cells_without_a_result": 0, "barrier_standard_error_eV": 0.3, "barrier_standard_error_is": "from the difference between a cell's two interfaces", "chemical_potentials_against_the_elements_eV": {"Zn": -1.64, "O": -1.64, "Tm": 0.0}, "cells": [{"contact_face": "(0001)", "contact_strains_percent": [5.1, -2.1], "area_angstrom2": 33.8, "formula": "O32Tm18Zn27", "electron_barrier_eV": 0.0, "hole_barrier_eV": 2.5, "interface_energy_J_per_m2": -8.47, "rough_electron_barriers_at_the_semiconductors_upper_and_lower_faces_from_the_field_in_its_middle_eV": [-0.3, 0.3], "depth_of_the_deepest_atom_whose_bonding_differs_from_the_bulks_angstrom": 4.0, "k_mesh": [6, 6, 1], "largest_force_eV_per_angstrom": 0.166, "relaxation_settled": false, "thickest_mixed_layer_angstrom": 4.5, "contact_atoms": 18, "contact_atoms_over_3.6_angstrom_from_the_semiconductors": 4, "structure_from_the_learned_potential": {"lattice_angstrom": [[3.239, 5.226, 0.0], [-3.239, 5.226, 0.0], [-2.865, -1.861, 36.621]], "species": ["O", "O", "Tm", "Tm", "Tm", "O", "O", "O", "Tm", "Tm", "Tm", "Zn", "Zn", "Zn", "Zn", "Zn", "O", "O", "O", "O", "Zn", "Zn", "Zn", "O", "Zn", "O", "Zn", "O", "Zn", "O", "Zn", "O", "Zn", "O", "Zn", "O", "Zn", "O", "Zn", "O", "Zn", "O", "Zn", "O", "Zn", "O", "Zn", "O", "Zn", "O", "Zn", "O", "Zn", "O", "Zn", "O", "Zn", "O", "Zn", "Zn", "O", "Tm", "Tm", "O", "Tm", "O", "O", "O", "Tm", "Tm", "Tm", "Tm", "Tm", "Tm", "Tm", "Tm", "Tm"], "cartesian_positions_angstrom": [[-0.442, 7.206, -15.55], [2.491, 5.467, -15.35], [0.683, 1.867, -15.034], [0.61, 9.027, -14.854], [0.544, 5.626, -14.164], [-1.653, 5.579, -13.472], [0.404, 7.892, -12.943], [0.908, 4.654, -12.112], [-1.519, 7.687, -11.904], [-1.355, 3.964, -11.832], [1.571, 5.696, -10.329], [-1.674, 5.847, -9.602], [-0.015, 8.369, -9.369], [0.093, 2.876, -9.277], [-0.053, 5.277, -7.553], [0.031, 0.094, -7.549], [0.002, 8.538, -7.399], [0.008, 3.288, -7.363], [1.604, 5.867, -6.612], [-1.617, 5.889, -6.498], [-1.598, 7.865, -6.495], [1.607, 7.849, -6.524], [1.618, 5.252, -4.691], [1.621, 3.276, -4.647], [-1.62, 5.219, -4.642], [-1.62, 3.243, -4.663], [0.0, 2.62, -3.74], [0.0, 0.64, -3.74], [0.0, 7.846, -3.74], [0.0, 5.866, -3.74], [0.0, 0.008, -1.87], [0.0, 8.479, -1.87], [0.0, 5.233, -1.87], [0.0, 3.253, -1.87], [1.619, 2.62, -0.935], [-1.619, 5.866, -0.935], [-1.619, 2.62, -0.935], [1.619, 5.866, -0.935], [-1.619, 5.233, 0.935], [-1.619, 3.253, 0.935], [1.619, 5.233, 0.935], [1.619, 3.253, 0.935], [0.0, 7.846, 1.87], [0.0, 5.866, 1.87], [0.0, 2.62, 1.87], [0.0, 0.64, 1.87], [0.0, 5.233, 3.74], [0.0, 3.253, 3.74], [0.0, 0.008, 3.74], [0.0, 8.479, 3.74], [-1.623, 2.612, 4.599], [1.617, 5.85, 4.637], [1.601, 2.662, 4.756], [-1.591, 5.902, 4.75], [2.167, 5.174, 6.352], [-1.755, 3.256, 6.418], [-1.79, 5.281, 6.588], [1.501, 3.341, 6.713], [-0.832, 1.978, 7.584], [0.036, 8.316, 7.784], [-0.835, 5.45, 8.364], [0.748, 4.05, 8.753], [-2.645, 5.657, 9.503], [1.61, 5.372, 10.426], [1.254, 7.561, 10.397], [0.234, 2.604, 10.78], [-1.989, 4.577, 11.516], [-0.334, 6.962, 11.904], [0.75, 1.477, 12.702], [-2.799, 3.258, 13.312], [0.289, 4.812, 12.152], [-1.408, 5.312, 15.885], [1.626, 3.61, 15.784], [-1.31, 1.77, 15.918], [-0.181, 0.02, 18.845], [-0.28, 3.552, 18.916], [-0.271, 7.025, 18.596]]}, "structure_relaxed_in_r2scan": {"lattice_angstrom": [[3.239, 5.226, 0.0], [-3.239, 5.226, 0.0], [-3.548, -1.022, 36.427]], "species": ["O", "O", "Tm", "Tm", "Tm", "O", "O", "O", "Tm", "Tm", "Tm", "Zn", "Zn", "Zn", "Zn", "Zn", "O", "O", "O", "O", "Zn", "Zn", "Zn", "O", "Zn", "O", "Zn", "O", "Zn", "O", "Zn", "O", "Zn", "O", "Zn", "O", "Zn", "O", "Zn", "O", "Zn", "O", "Zn", "O", "Zn", "O", "Zn", "O", "Zn", "O", "Zn", "O", "Zn", "O", "Zn", "O", "Zn", "O", "Zn", "Zn", "O", "Tm", "Tm", "O", "Tm", "O", "O", "O", "Tm", "Tm", "Tm", "Tm", "Tm", "Tm", "Tm", "Tm", "Tm"], "cartesian_positions_angstrom": [[0.062, 5.85, -15.369], [2.902, 4.241, -15.264], [1.149, 0.54, -14.799], [0.82, 7.698, -14.501], [0.839, 4.054, -14.39], [-1.26, 4.146, -13.687], [0.894, 7.154, -12.327], [1.042, 4.096, -12.15], [-1.177, 7.487, -11.677], [-1.124, 3.701, -11.622], [1.763, 5.714, -10.833], [-1.935, 5.623, -9.694], [0.284, 8.03, -9.224], [-0.03, 2.442, -9.158], [-0.033, 5.28, -7.572], [-0.037, 0.101, -7.618], [0.012, 8.545, -7.377], [0.0, 3.308, -7.414], [1.588, 5.878, -6.585], [-1.62, 5.886, -6.546], [-1.608, 7.86, -6.515], [1.621, 7.861, -6.484], [1.618, 5.242, -4.695], [1.618, 3.267, -4.654], [-1.62, 5.245, -4.686], [-1.617, 3.265, -4.64], [0.0, 2.62, -3.74], [0.0, 0.64, -3.74], [0.0, 7.846, -3.74], [0.0, 5.866, -3.74], [0.0, 0.008, -1.87], [0.0, 8.479, -1.87], [0.0, 5.233, -1.87], [0.0, 3.253, -1.87], [1.619, 2.62, -0.935], [-1.619, 5.866, -0.935], [-1.619, 2.62, -0.935], [1.619, 5.866, -0.935], [-1.619, 5.233, 0.935], [-1.619, 3.253, 0.935], [1.619, 5.233, 0.935], [1.619, 3.253, 0.935], [0.0, 7.846, 1.87], [0.0, 5.866, 1.87], [0.0, 2.62, 1.87], [0.0, 0.64, 1.87], [0.0, 5.233, 3.74], [0.0, 3.253, 3.74], [0.0, 0.008, 3.74], [0.0, 8.479, 3.74], [-1.604, 2.688, 4.744], [1.616, 5.902, 4.63], [1.595, 2.605, 4.675], [-1.621, 5.862, 4.67], [2.129, 5.015, 6.313], [-1.41, 3.415, 6.597], [-1.942, 5.436, 6.564], [1.407, 3.236, 6.544], [-1.601, 1.733, 7.585], [-1.06, 7.267, 8.027], [-1.496, 4.017, 9.699], [0.03, 4.043, 8.098], [-3.364, 5.054, 9.392], [1.056, 5.13, 10.138], [0.835, 7.29, 10.267], [-1.177, 2.553, 12.044], [-2.789, 4.873, 11.855], [-0.711, 6.849, 11.896], [0.436, 1.487, 12.912], [-3.032, 3.122, 13.178], [-0.556, 4.648, 11.516], [-1.683, 4.912, 16.016], [1.542, 3.092, 16.095], [-1.683, 1.417, 16.061], [-0.452, -0.394, 18.91], [-0.569, 3.086, 18.989], [-0.505, 6.531, 18.74]]}}], "notes_on_the_results": {"notes": ["in cell 1 one or more of the contact's atoms have at least four O neighbours, as in their oxide, which the mixed layer's thickness can miss; the barrier is that of this reacted interface", "in cell 1 the two interfaces together hold much more O than the semiconductor's formula gives, as the search could add and remove atoms; a real contact with less O to draw on could have another barrier", "the relaxation of cell 1 stopped before it had settled, so those values aren't a fully relaxed interface's", "at electron barriers under 0.37 eV the Fermi level is inside r²SCAN's own conduction band, whose electrons may hold the barrier up", "in its cell the two crystals have mixed, so the interface isn't abrupt: the barrier there is that of the mixed layer found, and not of the contact's own crystal and face, and the interface energy includes the heat of that reaction, as far as this thin cell and short search let it go", "the search could add or remove atoms at the chemical potentials given, as if from a reservoir, and the interface energy includes what that gained; had the two crystals been their only source, with pure elements left over, the same cells would give −6.53 J/m², or less if those elements reacted in turn", "the learned potential has this contact's own cell up to 4% from r²SCAN's, so its choice of cells, and the strain energy that the interface energy rests on, are less sure"]}, "run_times": ["structure search with the learned potential PET-MAD (77 atoms): 420 s on 16 vCPUs (AMD EPYC).", "r²SCAN relaxation in our DFT code (77 atoms): 338 s on 16 vCPUs (Intel Xeon).", "r²SCAN single point in our DFT code (77 atoms): 450 s on 16 vCPUs (Intel Xeon)."]}